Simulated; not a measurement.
{"formula": "Y2FePdC", "space_group": "P4/mmm", "property": "altermagnetism and spin splitting", "method": {"name": "r²SCAN", "program": "dft", "known_error": "Its classing of a given order agreed with a second analysis for all 137 antiferromagnets in our tests, so it is as sure as the calculated order and structure."}, "notes": ["In the calculated order, spins are opposed in all of the Fe–Fe pairs at 3.69 Å and in none at 4.96 Å. The real crystal's pattern can be another.", "The remaining notes are on the crystal's structure and ground state.", "r²SCAN puts the magnetic metals Cr, Fe and Co too low in energy beside many of their compounds, so one that has been made can seem unstable, most of all where that element is among its competing phases.", "r²SCAN can give a metal moments that are too large, or that the real one lacks, and can choose the wrong order."], "structure": {"cell": {"a": 4.959, "c": 3.69}, "sites": [["Y", "2e", 0, 0.5, 0.5], ["Fe", "1a", 0, 0, 0], ["Pd", "1c", 0.5, 0.5, 0], ["C", "1b", 0, 0, 0.5]], "relaxed_in": "r²SCAN", "starting_structure": "a calculated one from the Alexandria database"}, "values": {"is_altermagnet": false, "largest_spin_moment_within_a_sphere_μB": 1.97}, "ground_state": {"method": "r²SCAN", "program": "dft", "energy_above_hull_meV_per_atom": 40, "magnetic_order": "antiferromagnetic"}, "notes_on_the_results": {"notes": ["It isn't an altermagnet, since a translation takes one spin's atoms to the other's, which makes the two spins' bands the same at every k-point. None of the orders that were searched is one."]}}